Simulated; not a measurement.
{"property": "adsorption energy", "adsorbate": "PH3", "adsorbate_name": "phosphine", "adsorbate_formula": "H3P", "surface": "bare cubic TaN(100), distorted", "series": ["Adsorption of the hydrides of Si, P, S and Cl on bare cubic TaN(100), distorted, changing the element", "Adsorption of the hydrides of group 15 on bare cubic TaN(100), distorted, changing the element", "Adsorption of the compounds MH3 on bare cubic TaN(100), distorted, changing the central atom M", "Adsorption of PH3 on the bare (100) faces of cubic nitrides and carbides, changing the compound"], "definition": "The energy of the slab with one adsorbate, less those of the relaxed clean slab and the free adsorbate, so that a negative one means binding. It has no zero-point, thermal or spin–orbit term.", "method": "Plane-wave PAW DFT, with a dipole correction and Gaussian smearing of 0.2 eV, extrapolated to none. r²SCAN+rVV10 relaxed the slabs at a cutoff of 570 eV with a Γ-centred 3×3 mesh. rev-vdW-DF2, vdW-DF2 and RPBE each relaxed the lowest structure and its references again, with no search of its own (so a looser form may be lower in it) and with the slab scaled to its own lattice, at 510 eV (570 for vdW-DF2). The free adsorbate is in a box, at Γ with 0.01 eV of smearing. The DFT code's cutoffs are the middle of a smooth edge, and its single points have its search for lower electronic states. The slab's runs have no spin.", "slab": "The slab was cut from the bulk crystal, with 3 atomic layers. The lowest is held at the bulk's places. The best arrangements from annealing with the learned potential PET-MAD-S were at most 0.01 eV lower in DFT. Its cell has 48 Ta and 48 N, and one adsorbate on one side, which is 0.65 per nm².", "search": "The learned potential PET-MAD with D3 and another learned potential proposed poses from 208 starts and 48 further moves. DFT took a few steps in 10 trials, and went on to relax 5. The search was for the whole molecule, and didn't look for its reactions, whose products may lie much lower. Starts were put in contact, so a barrier may lie between the gas and a structure here.", "known_errors": "Against 5 measured energies of small molecules on RuO₂, IrO₂ and TiN, r²SCAN+rVV10 failed our check. It missed them by 0.47 eV on average (41% of their mean), mostly binding too strongly. The other methods' errors in the energies were 31% in rev-vdW-DF2, 17% in vdW-DF2 and 36% in RPBE. None of those adsorbates had P. Against the RPA on its own structures, on Cu, Ru, Mo and TiN, r²SCAN+rVV10 bound molecules more strongly by 0.42 eV on average (44%, in 38 cases), and atoms and radicals by 0.45 eV (12%, in 17). rev-vdW-DF2 did so by 21% and 13%. In 70 random cases, two searches that were at least as thorough as this one differed by over 0.05 eV in five (by up to 1.2 eV, or about 50%), and in a sixth only one of them found a minimum with the molecule whole. So a lower structure is missed in a few per cent or more. In 25 cases, 1.3 to 2 times the area moved the energy by 0.02 eV on average (1%), and 0.19 at most. On ten metallic faces two more held layers moved CO's and O's energies by 0.06 eV on average (2%), and by 0.13 at most. ", "notes": ["Real cubic TaN has vacancies. This perfect, thin slab distorts, which lifts one top N in four and lowers the energy by about 0.17 eV for each top Ta. That pattern is this cell's, not a measured one, and an adsorbate can change it.", "The energies here count from a higher, metastable form."], "adsorption_energy_eV": {"r²SCAN+rVV10": -1.0, "rev-vdW-DF2": -0.95, "vdW-DF2": -0.71, "RPBE": -0.38}, "agreement": "The 4 functionals agree on the sign. They span 0.62 eV, or 62% of r²SCAN+rVV10's value.", "log10_of_the_desorption_rate_per_s": {"about": "Only an estimate, which takes the binding energy for the barrier. Its prefactor of 1e15 per second is assumed, and could be off by two or three powers of ten. Each 0.1 eV of error in the energy is about another, and r²SCAN+rVV10 mostly binds too strongly, so the true rate is probably higher, and may lie outside the range. A reaction may come first.", "150 °C": {"r²SCAN+rVV10": 3, "range_over_the_functionals": [3, 10]}, "300 °C": {"r²SCAN+rVV10": 6, "range_over_the_functionals": [6, 12]}}, "in_r²SCAN+rVV10": {"geometry": {"about": "A bond here is a distance within 0.4 Å of the sum of two covalent radii, or 0.3 Å with H.", "binding": "Its P is bonded to 1 Ta of the surface.", "bonds_to_the_surface": {"adsorbate P (which had bonds to 3 H) to surface Ta (which had 5 N among its neighbours)": {"ang": [2.58], "bond_index_ICOBI": [0.54]}}, "height_of_its_lowest_P_over_the_outermost_N_ang": 1.97, "its_most_changed_bonds_free_and_adsorbed_ang": {"P–H": [[1.419, 1.413], [1.419, 1.414], [1.419, 1.415]]}, "angles_free_and_adsorbed_deg": {"at its bonded P": [[92.8, 92.8, 92.8], [98.3, 98.5, 98.8]]}, "largest_move_in_the_slab_but_for_H_ang": {"N": 0.22}, "shortest_distance_to_its_periodic_images_ang": 10.28}, "parts_of_the_energy_eV": {"straining_the_slab": 0.16, "straining_the_adsorbate": 0.06, "joining_the_two_in_those_shapes": -1.22}, "rVV10's_term_within_the_whole_eV": -0.24, "bader_charges_e": {"net_on_the_adsorbate's_atoms": 0.03, "at_its_closest_bonds_before_and_after": {"adsorbate P (which had bonds to 3 H)": [1.52, 1.56], "surface Ta (which had 5 N among its neighbours)": [1.81, 1.85]}}, "dipole_of_the_free_adsorbate_debye": 0.64, "work_function_clean_and_covered_eV": [3.35, 2.99], "d_band_centre_of_the_clean_site_from_the_fermi_level_eV": {"Ta": 0.54}, "vibrations": {"about": "Harmonic and unscaled. The slab is fixed but for atoms bonded to the adsorbate (unless 6.5 or more times as heavy as their partner), so some modes are partly the slab's. The zero-point change is with all of it fixed. The adsorbed list has only modes with over 12% of their kinetic energy on the adsorbate. Modes against the surface are rough, and those under 100 cm⁻¹ aren't listed.", "free_per_cm": [2404, 2403, 2392, 1132, 1132, 1000], "adsorbed_per_cm": [2415, 2402, 2394, 1089, 1087, 978, 447, 436, 235, 143], "change_of_zero_point_energy_on_adsorption_eV": 0.07}, "other_relaxed_structures": [{"binding": "Its P is bonded to 2 Ta of the surface; 1 of its H is bonded to 1 Ta of the surface.", "closest_bonds": ["adsorbate P (which had bonds to 3 H) to surface Ta (which had 5 N among its neighbours), 2.48 Å", "adsorbate P (which had bonds to 3 H) to surface Ta (which had 5 N among its neighbours), 2.73 Å"], "energy_from_the_same_zero_eV": -0.85}, {"binding": "Its H is near enough to the surface's Ta for a long or partial bond.", "closest_bonds": ["adsorbate H (which had bonds to 1 P) to surface Ta (which had 5 N among its neighbours), 2.39 Å"], "energy_from_the_same_zero_eV": -0.32}], "structure": {"about": "In Å, from the slab's nearest atom, with z along the outward normal.", "cell_ang": [[12.409, 0.0, 0.0], [0.0, 12.409, 0.0], [0.0, 0.0, 22.0]], "adsorbate": ["P 0.17 0.21 2.57", "H 1.35 -0.23 3.21", "H 0.12 1.52 3.11", "H -0.78 -0.41 3.40"], "nearest_atoms_of_the_slab": ["Ta 0.00 0.00 0.00", "N 1.59 1.58 0.12", "N -1.57 1.56 0.26", "N -1.46 -1.58 0.42", "N 1.64 -1.58 0.07", "Ta -0.08 3.20 -0.06", "Ta 3.29 0.06 -0.06", "Ta -2.97 -0.12 -0.05", "Ta -0.06 -3.12 -0.07", "N -1.49 4.65 0.67"]}}, "as_the_other_functionals_relaxed_it": {"rev-vdW-DF2": {"lattice_longer_by_percent": 0.4, "bond_from_its_P_to_Ta_ang": 2.58}, "vdW-DF2": {"lattice_longer_by_percent": 2.9, "bond_from_its_P_to_Ta_ang": 2.68, "note": "Relaxed again without the adsorbate, its slab ended 0.05 eV below its first form in this functional, and its energies count from that lower one."}, "RPBE": {"lattice_longer_by_percent": 1.2, "bond_from_its_P_to_Ta_ang": 2.63}}, "orbital_levels_from_the_vacuum_eV": {"about": "An empty level within 1.2 eV of the vacuum is left out.", "r²SCAN+rVV10": {"free_adsorbate": {"highest_filled": -6.95}}}, "runs_below": "They are those on the slab with its adsorbate, and any that ran out of memory. The references' had like inputs, and are left out with their warnings. The first steps were stopped after six on purpose, which the DFT code can call a failure.", "run_times": ["run in the DFT code that needed more memory, 17 runs: 147 to 540 s each on 8 vCPUs (AMD EPYC, Intel Xeon).", "relaxations with a learned potential, and not DFT (100 atoms): 19 s on one shared H100.", "search for poses with the learned potential PET-MAD-S 1.6.0 and D3 (100 atoms): 689 s on 16 vCPUs (AMD EPYC).", "r²SCAN+rVV10 first steps from several poses in the DFT code, 3 runs (100 atoms): 1,271 to 1,950 s each on 16 vCPUs (AMD EPYC).", "r²SCAN+rVV10 relaxation, 5 runs (100 atoms): 443 to 1,238 s each on 16 vCPUs (AMD EPYC).", "r²SCAN+rVV10 forces at displaced structures, for vibrations, in the DFT code (100 atoms): 4,239 s on 16 vCPUs (AMD EPYC).", "r²SCAN+rVV10 single point, 3 runs (100 atoms): 369 to 812 s each on 16 vCPUs (AMD EPYC).", "rev-vdW-DF2 relaxation (100 atoms): 703 s on 16 vCPUs (AMD EPYC).", "rev-vdW-DF2 single point (100 atoms): 139 s on 16 vCPUs (AMD EPYC).", "vdW-DF2 relaxation (100 atoms): 1,318 s on 16 vCPUs (AMD EPYC).", "vdW-DF2 single point (100 atoms): 194 s on 16 vCPUs (AMD EPYC).", "RPBE relaxation (100 atoms): 1,285 s on 8 vCPUs (AMD EPYC).", "RPBE single point (100 atoms): 128 s on 16 vCPUs (AMD EPYC)."]}